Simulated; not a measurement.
{"formula": "Cs2FeCrS4", "space_group": "Fddd", "property": "altermagnetism and spin splitting", "method": {"name": "r²SCAN+rVV10", "program": "dft", "known_error": "Its classing of a given order agreed with a second analysis for all 137 antiferromagnets in our tests, so it is as sure as the calculated order and structure."}, "notes": ["These values belong to the calculated collinear order, which may well not be the real one, and another order would have others.", "The remaining notes are on the crystal's structure and ground state.", "r²SCAN's large moments can open a gap in a chalcogenide or pnictide of Fe, Co or Ni that is really a metal, as FeSe is, though a real gap may also be over twice as wide.", "r²SCAN+rVV10 can choose the wrong magnetic order, or give one to a crystal that really has none."], "caution": "The crystal's structure or ground state is in some doubt; see the notes after the results.", "structure": {"origin_choice": 2, "cell": {"a": 5.557, "b": 13.699, "c": 24.361}, "sites": [["Cs", "16g", 0.125, 0.125, 0.4483], ["Fe", "8a", 0.125, 0.125, 0.125], ["Cr", "8b", 0.125, 0.125, 0.625], ["S", "32h", 0.1177, 0.285, 0.9251]], "relaxed_in": "r²SCAN+rVV10", "starting_structure": "a calculated one from the Alexandria database"}, "values": {"is_altermagnet": false, "largest_spin_moment_within_a_sphere_μB": 3.21}, "ground_state": {"method": "r²SCAN+rVV10", "program": "dft", "energy_above_hull_meV_per_atom": 12, "magnetic_order": "antiferromagnetic", "kind_of_order_is_decided_in_this_method": false}, "notes_on_the_results": {"notes": ["In the calculated order, spins are opposed in all of the Cr–Fe pairs at 2.78 Å. The real crystal's pattern can be another.", "It isn't an altermagnet, since an inversion takes one spin's atoms to the other's, which makes the two spins' bands the same at every k-point. None of the orders that were searched is one.", "The remaining notes are on the crystal's structure and ground state.", "The magnetic order is undecided, since the lowest states are too close to rank with confidence.", "The gap depends on the order: in r²SCAN+rVV10 and on the same k-points, another state, with a net moment of 2.0 μB per formula unit, has a gap that is 0.08 eV narrower."]}}